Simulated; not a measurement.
{"formula": "CaAl2Ge2O8", "space_group": "P-3", "property": "lattice thermal conductivity", "of": {"temperature_K": 300}, "method": {"name": "the phonons' Boltzmann equation with three-phonon, four-phonon and isotope scattering, and wave-like tunnelling between branches, on forces from r²SCAN", "program": "The DFT code, phono3py 4.13 and FourPhonon 1.3, with our own scripts for the force constants", "known_error": "In our test of r²SCAN near 300 K on 44 crystals that are bonded in three dimensions, it lay typically 13% above single crystals' measured values and 50% above polycrystals', and one in ten was off by a factor of 2."}, "notes": ["The crystal is taken as perfectly ordered, and any mixing of its elements on one kind of site, as in a solid solution, would usually lower the conductivity, and greatly if their masses differ widely.", "The conductivity is a mean over directions, for the perfect lattice as it is at 0 K, whether or not that survives to this temperature.", "The force constants were fitted to the forces in 108 randomly displaced supercells, with Born charges found by perturbation theory with r²SCAN.", "The strongest bonds set the cubic forces' share, which says little of a loosely held atom.", "The carriers' medians are weighted by the heat that each mode carries, and that of the free path needn't be the product of the other two. These medians follow whichever modes still carry the heat, so more scattering can raise them.", "Branches are counted from the lowest at each wavevector.", "The phonons' mesh has 567 wavevectors, and a listed mode's share of the heat is that of all its equivalent wavevectors together. The modes nearest Γ also stand for the longer waves that the mesh misses, so their shares, and those of the lowest frequencies, depend on the mesh. The four-phonon rates are sampled at random, so the lifetime and share of a mode that is scattered mostly that way can be far off.", "Tunnelling between branches is in the conductivity, and is left out of the shares of the heat and of the medians.", "An element's sites are numbered in the order in which the structure lists them.", "Wavevectors q are in the reciprocal axes of the conventional cell.", "The remaining notes are on the crystal's structure and ground state.", "The gap in r²SCAN is typically 20 to 30% too narrow, by our tests."], "structure": {"cell": {"a": 5.232, "c": 7.496}, "sites": [["Ca", "1a", 0, 0, 0], ["Al", "2d", "1/3", "2/3", 0.2737], ["Ge", "2d", "1/3", "2/3", 0.727], ["O", "2d", "1/3", "2/3", 0.5005], ["O", "6g", 0.0009, 0.3747, 0.8121]], "relaxed_in": "r²SCAN", "starting_structure": "a calculated one, made by putting other elements into a structure from the Materials Project or the Crystallography Open Database and relaxing it with the learned potential PET-OMat"}, "values": {"conductivity_W_per_m_K": 6.4, "conductivity_by_axis_W_per_m_K": {"a": 7.1, "b": 7.1, "c": 4.9}, "isotopically_pure_conductivity_W_per_m_K": 6.4, "conductivity_in_100_nm_grains_W_per_m_K": 4.2, "conductivity_by_axis_within_one_100_nm_grain_W_per_m_K": {"a": 4.6, "b": 4.6, "c": 3.3}, "frequency_below_which_heat_is_carried_in_100_nm_grains_cm-1": {"50%": 86, "90%": 265}, "percent_of_heat_by_the_lowest_three_branches_in_100_nm_grains": 64, "lattice_thermal_diffusivity_mm2_per_s": 3.0, "isochoric_heat_capacity_MJ_per_m3_K": 2.11, "heat_carriers": {"median_free_path_nm": 48, "median_speed_km_per_s": 3.1, "median_lifetime_ps": 12, "percent_of_heat_capacity_that_carries_half_the_heat": 0.79}, "frequency_below_which_heat_is_carried_cm-1": {"50%": 65, "90%": 185}, "percent_of_heat_by_frequency_cm-1": {"0 to 50": 29, "50 to 100": 43, "100 to 150": 14, "150 to 200": 4, "200 to 250": 2, "250 to 300": 2, "over 300": 5}, "percent_of_heat_by_branch": {"1": 16, "2": 38, "3": 22, "4": 6, "5": 4, "6": 2, "7 to 39": 13}, "modes_that_carry_the_most_heat": [{"branch": 2, "at": "q = (1/9, 0, 0)", "equivalent_wavevectors": 6, "frequency_cm-1": 31, "speed_km_per_s": 3.7, "lifetime_ps": 100, "percent_of_heat": 10.9}, {"branch": 3, "at": "q = (1/9, 0, 0)", "equivalent_wavevectors": 6, "frequency_cm-1": 57, "speed_km_per_s": 6.6, "lifetime_ps": 19, "percent_of_heat": 6.6}, {"branch": 2, "at": "q = (0, 1/9, 1/7)", "equivalent_wavevectors": 6, "frequency_cm-1": 40, "speed_km_per_s": 3.8, "lifetime_ps": 34, "percent_of_heat": 3.0}, {"branch": 2, "at": "q = (1/9, 0, 1/7)", "equivalent_wavevectors": 6, "frequency_cm-1": 40, "speed_km_per_s": 3.8, "lifetime_ps": 32, "percent_of_heat": 2.9}, {"branch": 3, "at": "q = (0, 1/9, 1/7)", "equivalent_wavevectors": 6, "frequency_cm-1": 66, "speed_km_per_s": 5.9, "lifetime_ps": 12, "percent_of_heat": 2.5}, {"branch": 3, "at": "q = (1/9, 0, 1/7)", "equivalent_wavevectors": 6, "frequency_cm-1": 67, "speed_km_per_s": 6.0, "lifetime_ps": 11, "percent_of_heat": 2.5}, {"branch": 1, "at": "q = (0, 1/9, 1/7)", "equivalent_wavevectors": 6, "frequency_cm-1": 36, "speed_km_per_s": 3.6, "lifetime_ps": 31, "percent_of_heat": 2.5}, {"branch": 1, "at": "q = (1/9, 0, 1/7)", "equivalent_wavevectors": 6, "frequency_cm-1": 35, "speed_km_per_s": 3.4, "lifetime_ps": 26, "percent_of_heat": 2.0}], "heat_capacity_weighted_anharmonic_linewidth_percent_of_frequency": 1.8, "cubic_forces_at_classical_thermal_displacements_percent_of_harmonic": 15, "four_phonon_percent_of_heat_carrying_phonons_scattering": 17, "tunnelling_percent_of_conductivity": 5}, "ground_state": {"method": "r²SCAN", "program": "dft", "energy_above_hull_meV_per_atom": 42, "magnetic_order": "none"}, "notes_on_the_results": {"notes": ["The conductivity would be 23% higher without four-phonon scattering, and unchanged in the relaxation-time approximation.", "Our own correction for the longest sound waves, which phono3py's mesh samples poorly, gives 15% of the conductivity.", "The grains' walls are taken to scatter every phonon. The conductivity in grains includes 0.32 W/(m K) of tunnelling, which was calculated again with the walls' scattering added to the modes' widths. The values by axis within one grain include tunnelling.", "Tunnelling isn't calculated again for the mean values without four-phonon scattering and with one isotope of each element, but is held at 0.32 W/(m K).", "By the fitted force constants, the lowest optical mode at Γ is 97 cm⁻¹, moving the atoms mostly perpendicular to c, with 48% of its kinetic energy on Ge, 37% on O (36% on O2) and 15% on Al; and the lowest mode of the waves that double the cell, at A, is 55 cm⁻¹, moving the atoms mostly perpendicular to c, with 40% of its kinetic energy on Ge, 35% on O (34% on O2), 14% on Al and 12% on Ca. A mode can be low because its atoms are heavy, so these shares needn't show which atom is held most loosely.", "A separate calculation of its harmonic spectrum, by frozen waves, found no imaginary mode at its own wavevectors."]}, "run_times": {"this_property": ["Drawing of randomly displaced supercells: 2 s on 4 vCPUs (AMD EPYC).", "r²SCAN single point, 66 runs: from 11 s (39 atoms, 6 k-points) to 21 s (65 atoms, 4 k-points) on 4 vCPUs (AMD EPYC), summing to 18 min.", "r²SCAN single point, 46 runs: from 6 s to 12 s (both of those: 65 atoms, 6 k-points) on 16 vCPUs (AMD EPYC), summing to 6.5 min.", "r²SCAN DFPT permittivity and Born charges with their ground state (13 atoms, 48 k-points, further k-points of its own for the field's response): 10 s on 16 vCPUs (AMD EPYC).", "phono3py and FourPhonon, phonon Boltzmann transport with three-phonon scattering and randomly sampled four-phonon processes, after a fit of force constants to given forces (13 atoms, 567 three-phonon q-points): 2.9 min on 16 vCPUs (Intel Xeon).", "Together these used 3.8 vCPU-hours."]}}